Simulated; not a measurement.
{"formula": "CuMnTe4", "space_group": "P2/m", "property": "magnetic ground state among collinear orders", "method": {"name": "r²SCAN+rVV10", "program": "dft", "known_error": "On metals of V to Ni other than oxides and halides in our tests, it told rightly whether a magnet has a net moment or is an antiferromagnet in 82 of 96, made strong magnets' net moments 14% too large on average, and gave moments to 13 of 22 that have no magnetic order. Its competing phases and elements may have used any of our builds. Put on one zero, their energies agreed within 0.13 meV per atom in nine of ten, but about one magnetic run in fifty ended in another state."}, "notes": ["The moments are spins alone, and a site's is that within a sphere whose radius is about 0.4 of its atom's shortest bond.", "A label such as Te1 counts that element's sites, in the structure's order.", "The values with spin–orbit coupling rest on a further run, with no atom moved and the spins started along c. All the others leave it out.", "The polarisation is averaged over about 0.1 eV.", "Moments that are too large can reverse the polarisation's sign, as they do in iron.", "In our tests, without rVV10, r²SCAN made most magnetic metals' net moments too large, a few by over half. A weak moment can be several times too large, and even a large one may not be real."], "caution": "Some of these results are doubtful; see the notes after them.", "values": {"magnetic_order": "ferromagnetic", "kind_of_order_is_decided_in_this_method": false, "net_moment_μB_per_formula_unit": 3.79, "magnetisation_T": 0.28, "site_moments_μB": {"Mn": 3.91, "Te1": -0.07, "Te2": -0.04}, "spin_polarisation_at_fermi_level_percent": 19, "with_spin_orbit": {"sizes_of_spin_moments_μB": {"Mn": 3.91}, "net_spin_moment_μB_per_formula_unit": 3.78}, "without_it_on_the_same_k_points": {"sizes_of_spin_moments_μB": {"Mn": 3.9}, "net_spin_moment_μB_per_formula_unit": 3.76}, "list_of_orders": [{"order": "parallel spins", "energy_meV_per_magnetic_atom": 0}, {"order": "spins opposed in none of the Mn–Mn pairs at 3.96 Å, half at 5.57 Å and none at 7.10 Å", "energy_meV_per_magnetic_atom": 9.7}, {"order": "spins opposed in all of the Mn–Mn pairs at 3.96 Å, all at 5.57 Å and all at 7.10 Å", "energy_meV_per_magnetic_atom": 11.4}, {"order": "spins opposed in none of the Mn–Mn pairs at 3.96 Å, none at 5.57 Å and all at 7.10 Å", "energy_meV_per_magnetic_atom": 11.7}]}, "structure": {"cell": {"a": 5.572, "b": 3.956, "c": 7.104, "beta": 91.07}, "sites": [["Cu", "1a", 0, 0, 0], ["Mn", "1f", 0, 0.5, 0.5], ["Te", "2m", 0.3053, 0, 0.3672], ["Te", "2n", 0.2185, 0.5, 0.8475]], "relaxed_in": "r²SCAN+rVV10", "starting_structure": "a calculated one from the Alexandria database"}, "ground_state": {"method": "r²SCAN+rVV10", "program": "dft", "energy_above_hull_meV_per_atom": 38}, "notes_on_the_results": {"notes": ["By their coarse meshes of k-points, the list's energies can be several meV off.", "Another structure of this formula, one built by analogy with a form of CuMnSe₄, in space group P2_1/c, lies 17 meV per atom below the crystal.", "The magnetic order is undecided, since the lowest states are too close to rank with confidence. One of them has opposed spins and no net moment, and the values are for another.", "This is the lowest state found from nine collinear starts. The list's distances and energies, per Mn, are from rougher runs with fewer k-points, on the structure relaxed from parallel spins. With the two compared states relaxed and with the full k-points, the best other state lies 0.1 meV per Mn higher. The best other state turns over less often than the simplest orders do, as with two layers up and two down, or unevenly, as with one spin in four. Against parallel spins, the lowest of the simplest lies at +11.7 meV per Mn in the rougher runs. The list leaves out further states, from +20 up."]}}